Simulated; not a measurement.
{"formula": "Mg2Zn7", "space_group": "R-3m", "property": "orbital make-up of the electronic states", "method": {"name": "r²SCAN, with Löwdin's projections of the states", "program": "our DFT code", "known_error": "In our tests on 61 crystals, our DFT code and VASP agreed within 0.05 eV on a centre and 1 point on a share nine times in ten, but another choice of orbitals often changes a share by 10 to 60% of itself, and typically moves a centre by 0.1 eV, or by 0.3 for an early metal's d and 0.7 for a metal's p."}, "notes": ["Our DFT code projects the states on free atoms' orbitals, made orthogonal by Löwdin's method, and our own script averages over energy, so counts and shares are approximate.", "A shell's centre is the mean energy of the middle 80% of its filled states, over all its element's atoms, and its marks are the means around their 10% and 90% points. Its count includes its share of the bonds, so a formally empty shell has one too.", "In our tests against measurement (in arXiv:1505.05245 and arXiv:2007.11150), r²SCAN put the d states of Zn and Cd 1.6 to 3.2 eV too high.", "Energies are from the Fermi level, and states are counted down to −17 eV. A shell may have gaps between its marks, so its centre is a mean and needn't be a level. Weight in a distant band can pull a mark far out, and the centre too.", "Densities of states are of both spins, and are converged to about 5%, except beside narrow peaks and in dips. Those at the Fermi level are averaged over about 0.1 eV, so beside a steep edge they take in its tail."], "caution": "Some of these results are doubtful; see the notes after them.", "values": {"filled_shells": {"Zn 3d": {"electrons_per_atom": 10.0, "centre_eV": -8.08, "lower_mark_eV": -8.7, "upper_mark_eV": -7.5}}, "states_at_the_fermi_level_per_eV_per_atom": 0.25, "mean_states_per_eV_per_atom_in_ranges_from_the_fermi_level": {"−1.5 to 0 eV": 0.24, "−0.3 to 0 eV": 0.22, "0 to 0.3 eV": 0.26, "0 to 1.5 eV": 0.27}, "shares_at_the_fermi_level_percent": {"Zn 3d": 2, "the rest": 98}, "states_at_the_fermi_level_per_eV_per_atom_of_its_element": {"Zn 3d": 0.006}}, "structure": {"cell": {"a": 5.125, "c": 37.786}, "sites": [["Mg", "6c", 0, 0, 0.3499], ["Mg", "6c", 0, 0, 0.4519], ["Zn", "3a", 0, 0, 0], ["Zn", "6c", 0, 0, 0.1107], ["Zn", "6c", 0, 0, 0.2227], ["Zn", "9d", 0.5, 0, 0.5], ["Zn", "18h", 0.165, 0.835, 0.7214]], "relaxed_in": "r²SCAN", "starting_structure": "a calculated one from the Alexandria database"}, "ground_state": {"method": "r²SCAN", "program": "our DFT code", "energy_above_hull_meV_per_atom": 32, "magnetic_order": "none"}, "notes_on_the_results": {"notes": ["Within 1.5 eV of the Fermi level the density of states, per eV and atom and averaged over about 0.1 eV, is highest (0.34) at +1.40 eV. Within 1.5 eV of the Fermi level it is lowest (0.20) at −0.80 eV.", "The rest of the states lies in shells that aren't named, such as most elements' outer s, or in no orbital, as between the atoms. At the Fermi level it is so large that the named shells are a poor description. Most metals' empty p shells aren't projected on, so their neighbours' counts and shares take in part of that weight."]}, "run_times": {"this_property": ["Our DFT code, r²SCAN single point with density of states (18 atoms, 8×8×8 k-mesh, 15×15×15 k-mesh for the density of states): 56 s on 16 vCPUs (AMD EPYC)."]}}